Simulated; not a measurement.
{"formula": "K(UO2)2(C2O4)2(OH)·2H2O", "space_group": "P2_1/m", "property": "effective masses", "method": {"name": "r²SCAN+U without spin–orbit coupling or phonons, as the bare bands' conductivity masses, averaged over each edge's carriers at 300 K", "program": "The DFT code and BoltzTraP2 26.3.1"}, "notes": ["A carrier's mass is the harmonic mean over directions.", "The distance to the next band is the least at one k-point, among the states within 0.1 eV of the edge.", "A density-of-states mass gives the effective density of states at 300 K, and can lie under the conductivity mass where a band isn't parabolic.", "Values are capped at 50 mₑ. A heavier mass is only rough, and the interpolation's noise can make it far too light.", "In reality an actinide's 5f bands are much changed by spin–orbit coupling and by correlation, which are left out, so the figures for any edge that is made of them are only a rough guide.", "Coordinates of k are in the reciprocal axes of the conventional cell.", "The remaining notes are on the crystal's structure and ground state.", "In our tests on UO₂, CeO₂ and CeF₃, the gap in r²SCAN+U was about 1 to 3 eV too narrow (against the measured gaps in Chen and Kaltsoyannis, J. Phys. Chem. C 126, 11426, 2022; Lukens et al., Chemical Science, 2023; and Itoh et al., Journal of Luminescence, 2009).", "With spin–orbit coupling a gap in r²SCAN+U is usually too narrow, so it needn't be nearer the real one than the gap without."], "caution": "Some of these results are doubtful; see the notes after them.", "values": {"electron_mass_mₑ": "over 50", "electron_masses_by_direction_mₑ": {"along b": "over 50", "along [10−1]": "over 50", "at 28° from [101]": "over 50"}, "electron_density_of_states_mass_mₑ": 40, "effective_density_of_conduction_states_at_300_K_per_cm3": 6.3e+21, "conduction_bottom_at": "zone-boundary point k = (0.5, 0, 0)", "distance_to_the_next_conduction_band_eV": 0.0, "hole_mass_mₑ": 3.3, "hole_masses_by_direction_mₑ": {"at 4° from [10−1]": 1.4, "along b": 6.5, "at 25° from the normal to the bc plane": 28}, "hole_density_of_states_mass_mₑ": 4.7, "effective_density_of_valence_states_at_300_K_per_cm3": 2.6e+20, "valence_top_at": "Γ", "distance_to_the_next_valence_band_eV": 0.0}, "structure": {"cell": {"a": 5.739, "b": 13.69, "c": 9.312, "beta": 98.7}, "sites": [["K", "2e", 0.1894, 0.25, 0.0772], ["U", "4f", 0.2939, 0.591, 0.2681], ["H", "2e", 0.4884, 0.25, 0.5825], ["H", "4f", 0.2211, 0.1938, 0.3944], ["H", "4f", 0.2192, 0.6952, 0.7005], ["C", "4f", 0.011, 0.5484, 0.541], ["C", "4f", 0.4546, 0.0506, 0.0168], ["O", "2e", 0.3247, 0.25, 0.4071], ["O", "2e", 0.6063, 0.25, 0.672], ["O", "2e", 0.7971, 0.25, 0.2364], ["O", "4f", 0.0299, 0.628, 0.1565], ["O", "4f", 0.0845, 0.0537, 0.3466], ["O", "4f", 0.1217, 0.6156, 0.4897], ["O", "4f", 0.3388, 0.0561, 0.1202], ["O", "4f", 0.4364, 0.056, 0.626], ["O", "4f", 0.4965, 0.6197, 0.0618]], "relaxed_in": "r²SCAN+U (U = 1 eV on uranium)", "starting_structure": "a calculated one from the Materials Project"}, "ground_state": {"method": "r²SCAN+U", "program": "dft", "energy_above_hull_meV_per_atom": 65, "magnetic_order": "none"}, "notes_on_the_results": {"notes": ["The conduction band comes within 0.02 eV of its bottom at Γ too.", "Electrons, whose edge lies at the zone-boundary point k = (0.5, 0, 0): 69 mₑ along b, 160 along [10−1] and 7000 at 28° from [101], with a harmonic mean of 140. Their band comes within 0.02 eV of that edge at Γ, where the gap counts as direct. Their density-of-states mass, with all bands and valleys, is 39.6 mₑ. At the edge's own wavevector, the next band lies 0.02 eV higher. Among the states within 0.1 eV of the edge, that vertical distance falls to zero.", "The remaining notes are on the crystal's structure and ground state.", "The ground state's band edges weren't searched for again with spin–orbit coupling, so its gap with that may be too wide."], "on_the_method": {"known_error": "We have no test on bands as narrow as its electrons' and holes', whose masses depend strongly on the functional and the U, and whose real carriers often hop as small polarons."}}, "run_times": {"this_property": ["r²SCAN+U single point with band energies, 2 runs (54 atoms, 60 k-points): 76 s (bands at 30 k-points) and 1.8 min (bands at 102 k-points) on 16 vCPUs (AMD EPYC).", "r²SCAN+U single point with band energies, 3 runs (54 atoms, 60 k-points): from 1.8 min (bands at 234 k-points) to 3.0 min (bands at 320 k-points) on 32 vCPUs (AMD EPYC), summing to 7.4 min.", "BoltzTraP2, band interpolation and Boltzmann transport (54 atoms, 20 bands, 326 irreducible k-points): 6 s on 4 vCPUs (AMD EPYC).", "Together these used 4.8 vCPU-hours."]}}